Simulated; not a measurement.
{"material": "amorphous Y₀.₈Ti₀.₂O₁.₆ on 4H-SiC", "family": "amorphous insulators on GaN and silicon carbide", "design": {"channel": "4H-SiC", "host": "Y", "guest": "Ti", "share": 0.2, "nitrogen": 0}, "what": "one periodic stack of amorphous Y₀.₈Ti₀.₂O₁.₆ and 4H-SiC(0001), with two interfaces", "formula": "Ti7Y28C120H24O68Si120", "method": "Quenched from the melt with the learned potential PET-MAD, and partly relaxed in r²SCAN with the channel's inner planes held. The barriers use this stack's line-up, HSE06 edges for the channel, and dielectric-dependent PBE0 edges for the vibrating glass. The channel is two mirrored halves, whose backs are capped with hydrogen and face each other across a gap.", "check_against_measurements": {"summary": "Barriers for holes were compared with 18 photoemission values from three groups, mostly of simple oxides on GaN. A change of insulator within one group's values was 0.63 eV off, against 1.03 eV for predicting no change, but among the metal oxides alone it was hardly better than predicting no change. Barriers for electrons failed the same check (1.6 eV off, no better than no change), and oxynitrides, the interface's own dipole and the other properties are unchecked.", "properties": {"barrier for holes": {"bar": "missed, with an error in a change of 0.63 eV, where 0.5 was allowed and predicting no change gives 1.03", "least_change_taken_as_resolved": "0.65 eV"}}, "failed": {"barrier for electrons": "an error in a change of 1.63 eV, against a bar of 0.50 and 1.60 for predicting no change"}}, "known_limit": "Against 12 measured cases on GaN and SiC, ten of this method's conduction edges were within about 0.8 eV, as often high as low. MgO's was about 3 eV too low, and that of an oxide of Al and Ti 1.5 eV too high. So a change in the barrier for electrons between insulators was no better than predicting none.", "caveats": ["By our own rule, a cell is partly crystallised if its cations' strongest Bragg peak is over half a perfect crystal's. Glassy ones have 0.15 to 0.4 of it, and some lie between.", "The hybrid's gaps of these glasses can miss those of real films by about 2 eV either way. Silica's is 9.9 eV against a measured 8.9 (Afanas'ev and Stesmans, 2000), and MgO's barriers on GaN are 2.3 eV for holes and 0.1 for electrons, against a measured 1.2 and 2.8 (Supardan and colleagues, 2019)."], "quench_ps": 13.8, "partly_crystallised": false, "strongest_bragg_peak_of_the_cations": 0.442, "barriers_ev": {"electrons": 0.2, "holes": 2.173}, "r2scan_gap_at_one_k_point_ev": 1.723, "largest_force_left_ev_angstrom": 0.11, "structure_from_learned_potential": {"lattice_angstrom": [[9.228, 5.328, 0.0], [-9.228, 5.328, 0.0], [0.0, 0.0, 44.887]], "sites_fractional": [["Si", 0.0012, 0.5, 0.611], ["Si", 0.1612, 0.8342, 0.6114], ["Si", 0.9971, 0.0006, 0.6107], ["Si", 0.1672, 0.3324, 0.6111], ["Si", 0.331, 0.6701, 0.6119], ["Si", 0.3283, 0.1684, 0.61], ["Si", 0.5012, 0.5043, 0.6122], ["Si", 0.6634, 0.8293, 0.6111], ["Si", 0.4956, 0.002, 0.6115], ["Si", 0.6681, 0.336, 0.6097], ["Si", 0.8319, 0.6663, 0.6103], ["Si", 0.8295, 0.1675, 0.609], ["C", 0.1653, 0.6686, 0.5972], ["C", 0.3295, 0.0006, 0.597], ["C", 0.163, 0.1664, 0.5961], ["C", 0.3332, 0.5028, 0.5979], ["C", 0.4987, 0.835, 0.5979], ["C", 0.4991, 0.336, 0.5974], ["C", 0.6652, 0.6663, 0.5964], ["C", 0.8293, 0.9983, 0.597], ["C", 0.6624, 0.1667, 0.5961], ["C", 0.8351, 0.5008, 0.5965], ["C", 0.9975, 0.8347, 0.5965], ["C", 0.0006, 0.3336, 0.5967], ["Si", 0.1664, 0.667, 0.5548], ["Si", 0.3325, 0.9999, 0.5547], ["Si", 0.1658, 0.1665, 0.5543], ["Si", 0.3335, 0.5007, 0.5551], ["Si", 0.4997, 0.8336, 0.555], ["Si", 0.4999, 0.3341, 0.5548], ["Si", 0.6661, 0.6665, 0.5545], ["Si", 0.8325, 0.9992, 0.5546], ["Si", 0.6655, 0.1664, 0.5543], ["Si", 0.834, 0.5002, 0.5545], ["Si", 0.9998, 0.8337, 0.5546], ["Si", 0.0005, 0.3336, 0.5545], ["C", 0.1667, 0.5, 0.5405], ["C", 0.3333, 0.8333, 0.5405], ["C", 0.1667, 1.0, 0.5405], ["C", 0.3333, 0.3333, 0.5405], ["C", 0.5, 0.6667, 0.5405], ["C", 0.5, 0.1667, 0.5405], ["C", 0.6667, 0.5, 0.5405], ["C", 0.8333, 0.8333, 0.5405], ["C", 0.6667, 1.0, 0.5405], ["C", 0.8333, 0.3333, 0.5405], ["C", 0.0, 0.6667, 0.5405], ["C", 0.0, 0.1667, 0.5405], ["Si", 0.1667, 0.5, 0.4983], ["Si", 0.3333, 0.8333, 0.4983], ["Si", 0.1667, 1.0, 0.4983], ["Si", 0.3333, 0.3333, 0.4983], ["Si", 0.5, 0.6667, 0.4983], ["Si", 0.5, 0.1667, 0.4983], ["Si", 0.6667, 0.5, 0.4983], ["Si", 0.8333, 0.8333, 0.4983], ["Si", 0.6667, 1.0, 0.4983], ["Si", 0.8333, 0.3333, 0.4983], ["Si", 0.0, 0.6667, 0.4983], ["Si", 0.0, 0.1667, 0.4983], ["C", 0.1667, 0.6667, 0.4843], ["C", 0.3333, 0.0, 0.4843], ["C", 0.1667, 0.1667, 0.4843], ["C", 0.3333, 0.5, 0.4843], ["C", 0.5, 0.8333, 0.4843], ["C", 0.5, 0.3333, 0.4843], ["C", 0.6667, 0.6667, 0.4843], ["C", 0.8333, 0.0, 0.4843], ["C", 0.6667, 0.1667, 0.4843], ["C", 0.8333, 0.5, 0.4843], ["C", 0.0, 0.8333, 0.4843], ["C", 0.0, 0.3333, 0.4843], ["Si", 0.1667, 0.6667, 0.4422], ["Si", 0.3333, 0.0, 0.4422], ["Si", 0.1667, 0.1667, 0.4422], ["Si", 0.3333, 0.5, 0.4422], ["Si", 0.5, 0.8333, 0.4422], ["Si", 0.5, 0.3333, 0.4422], ["Si", 0.6667, 0.6667, 0.4422], ["Si", 0.8333, 0.0, 0.4422], ["Si", 0.6667, 0.1667, 0.4422], ["Si", 0.8333, 0.5, 0.4422], ["Si", 0.0, 0.8333, 0.4422], ["Si", 0.0, 0.3333, 0.4422], ["C", 1.0, 0.5, 0.4283], ["C", 0.1667, 0.8333, 0.4283], ["C", 0.0, 0.0, 0.4283], ["C", 0.1667, 0.3333, 0.4283], ["C", 0.3333, 0.6667, 0.4283], ["C", 0.3333, 0.1667, 0.4283], ["C", 0.5, 0.5, 0.4283], ["C", 0.6667, 0.8333, 0.4283], ["C", 0.5, 1.0, 0.4283], ["C", 0.6667, 0.3333, 0.4283], ["C", 0.8333, 0.6667, 0.4283], ["C", 0.8333, 0.1667, 0.4283], ["Si", 1.0, 0.5, 0.3861], ["Si", 0.1667, 0.8333, 0.3861], ["Si", 0.0, 0.0, 0.3861], ["Si", 0.1667, 0.3333, 0.3861], ["Si", 0.3333, 0.6667, 0.3861], ["Si", 0.3333, 0.1667, 0.3861], ["Si", 0.5, 0.5, 0.3861], ["Si", 0.6667, 0.8333, 0.3861], ["Si", 0.5, 1.0, 0.3861], ["Si", 0.6667, 0.3333, 0.3861], ["Si", 0.8333, 0.6667, 0.3861], ["Si", 0.8333, 0.1667, 0.3861], ["C", 0.1667, 0.6667, 0.3721], ["C", 0.3333, 0.0, 0.3721], ["C", 0.1667, 0.1667, 0.3721], ["C", 0.3333, 0.5, 0.3721], ["C", 0.5, 0.8333, 0.3721], ["C", 0.5, 0.3333, 0.3721], ["C", 0.6667, 0.6667, 0.3721], ["C", 0.8333, 0.0, 0.3721], ["C", 0.6667, 0.1667, 0.3721], ["C", 0.8333, 0.5, 0.3721], ["C", 0.0, 0.8333, 0.3721], ["C", 0.0, 0.3333, 0.3721], ["H", 0.1667, 0.6667, 0.3483], ["H", 0.3333, 0.0, 0.3483], ["H", 0.1667, 0.1667, 0.3483], ["H", 0.3333, 0.5, 0.3483], ["H", 0.5, 0.8333, 0.3483], ["H", 0.5, 0.3333, 0.3483], ["H", 0.6667, 0.6667, 0.3483], ["H", 0.8333, 0.0, 0.3483], ["H", 0.6667, 0.1667, 0.3483], ["H", 0.8333, 0.5, 0.3483], ["H", 0.0, 0.8333, 0.3483], ["H", 0.0, 0.3333, 0.3483], ["Si", 0.0059, 0.502, 0.9993], ["Si", 0.1712, 0.836, 0.9989], ["Si", 0.0025, 0.006, 0.9985], ["Si", 0.1768, 0.3371, 0.999], ["Si", 0.3361, 0.6719, 0.9979], ["Si", 0.335, 0.1644, 0.9986], ["Si", 0.5068, 0.5083, 0.0004], ["Si", 0.6705, 0.8339, 0.9984], ["Si", 0.5062, 0.0012, 0.9982], ["Si", 0.6678, 0.3361, 0.0084], ["Si", 0.8401, 0.6747, 0.9997], ["Si", 0.8408, 0.1761, 0.9991], ["C", 0.169, 0.6692, 0.0136], ["C", 0.3392, 0.0012, 0.0131], ["C", 0.1713, 0.1688, 0.0135], ["C", 0.3386, 0.5062, 0.0136], ["C", 0.5039, 0.8352, 0.013], ["C", 0.5001, 0.3353, 0.0141], ["C", 0.6732, 0.6712, 0.0144], ["C", 0.8348, 0.0049, 0.013], ["C", 0.6699, 0.1691, 0.0139], ["C", 0.8374, 0.5035, 0.0134], ["C", 0.0056, 0.839, 0.0136], ["C", 0.0075, 0.3372, 0.0137], ["Si", 0.1676, 0.6672, 0.0556], ["Si", 0.3338, 0.9996, 0.0554], ["Si", 0.167, 0.1666, 0.0555], ["Si", 0.334, 0.5017, 0.0556], ["Si", 0.5002, 0.8331, 0.0553], ["Si", 0.4988, 0.3333, 0.0568], ["Si", 0.6678, 0.6684, 0.056], ["Si", 0.8337, 0.0008, 0.0553], ["Si", 0.6668, 0.1657, 0.0567], ["Si", 0.8348, 0.5014, 0.0567], ["Si", 0.0012, 0.8349, 0.0556], ["Si", 0.002, 0.3338, 0.0557], ["C", 0.1667, 0.5, 0.07], ["C", 0.3333, 0.8333, 0.07], ["C", 0.1667, 1.0, 0.07], ["C", 0.3333, 0.3333, 0.07], ["C", 0.5, 0.6667, 0.07], ["C", 0.5, 0.1667, 0.07], ["C", 0.6667, 0.5, 0.07], ["C", 0.8333, 0.8333, 0.07], ["C", 0.6667, 1.0, 0.07], ["C", 0.8333, 0.3333, 0.07], ["C", 0.0, 0.6667, 0.07], ["C", 0.0, 0.1667, 0.07], ["Si", 0.1667, 0.5, 0.1122], ["Si", 0.3333, 0.8333, 0.1122], ["Si", 0.1667, 1.0, 0.1122], ["Si", 0.3333, 0.3333, 0.1122], ["Si", 0.5, 0.6667, 0.1122], ["Si", 0.5, 0.1667, 0.1122], ["Si", 0.6667, 0.5, 0.1122], ["Si", 0.8333, 0.8333, 0.1122], ["Si", 0.6667, 1.0, 0.1122], ["Si", 0.8333, 0.3333, 0.1122], ["Si", 0.0, 0.6667, 0.1122], ["Si", 0.0, 0.1667, 0.1122], ["C", 0.1667, 0.6667, 0.1262], ["C", 0.3333, 0.0, 0.1262], ["C", 0.1667, 0.1667, 0.1262], ["C", 0.3333, 0.5, 0.1262], ["C", 0.5, 0.8333, 0.1262], ["C", 0.5, 0.3333, 0.1262], ["C", 0.6667, 0.6667, 0.1262], ["C", 0.8333, 0.0, 0.1262], ["C", 0.6667, 0.1667, 0.1262], ["C", 0.8333, 0.5, 0.1262], ["C", 0.0, 0.8333, 0.1262], ["C", 0.0, 0.3333, 0.1262], ["Si", 0.1667, 0.6667, 0.1683], ["Si", 0.3333, 0.0, 0.1683], ["Si", 0.1667, 0.1667, 0.1683], ["Si", 0.3333, 0.5, 0.1683], ["Si", 0.5, 0.8333, 0.1683], ["Si", 0.5, 0.3333, 0.1683], ["Si", 0.6667, 0.6667, 0.1683], ["Si", 0.8333, 0.0, 0.1683], ["Si", 0.6667, 0.1667, 0.1683], ["Si", 0.8333, 0.5, 0.1683], ["Si", 0.0, 0.8333, 0.1683], ["Si", 0.0, 0.3333, 0.1683], ["C", 1.0, 0.5, 0.1822], ["C", 0.1667, 0.8333, 0.1822], ["C", 0.0, 0.0, 0.1822], ["C", 0.1667, 0.3333, 0.1822], ["C", 0.3333, 0.6667, 0.1822], ["C", 0.3333, 0.1667, 0.1822], ["C", 0.5, 0.5, 0.1822], ["C", 0.6667, 0.8333, 0.1822], ["C", 0.5, 1.0, 0.1822], ["C", 0.6667, 0.3333, 0.1822], ["C", 0.8333, 0.6667, 0.1822], ["C", 0.8333, 0.1667, 0.1822], ["Si", 1.0, 0.5, 0.2244], ["Si", 0.1667, 0.8333, 0.2244], ["Si", 0.0, 0.0, 0.2244], ["Si", 0.1667, 0.3333, 0.2244], ["Si", 0.3333, 0.6667, 0.2244], ["Si", 0.3333, 0.1667, 0.2244], ["Si", 0.5, 0.5, 0.2244], ["Si", 0.6667, 0.8333, 0.2244], ["Si", 0.5, 1.0, 0.2244], ["Si", 0.6667, 0.3333, 0.2244], ["Si", 0.8333, 0.6667, 0.2244], ["Si", 0.8333, 0.1667, 0.2244], ["C", 0.1667, 0.6667, 0.2384], ["C", 0.3333, 0.0, 0.2384], ["C", 0.1667, 0.1667, 0.2384], ["C", 0.3333, 0.5, 0.2384], ["C", 0.5, 0.8333, 0.2384], ["C", 0.5, 0.3333, 0.2384], ["C", 0.6667, 0.6667, 0.2384], ["C", 0.8333, 0.0, 0.2384], ["C", 0.6667, 0.1667, 0.2384], ["C", 0.8333, 0.5, 0.2384], ["C", 0.0, 0.8333, 0.2384], ["C", 0.0, 0.3333, 0.2384], ["H", 0.1667, 0.6667, 0.2623], ["H", 0.3333, 0.0, 0.2623], ["H", 0.1667, 0.1667, 0.2623], ["H", 0.3333, 0.5, 0.2623], ["H", 0.5, 0.8333, 0.2623], ["H", 0.5, 0.3333, 0.2623], ["H", 0.6667, 0.6667, 0.2623], ["H", 0.8333, 0.0, 0.2623], ["H", 0.6667, 0.1667, 0.2623], ["H", 0.8333, 0.5, 0.2623], ["H", 0.0, 0.8333, 0.2623], ["H", 0.0, 0.3333, 0.2623], ["Y", 0.1125, 0.5035, 0.8007], ["O", 0.642, 0.85, 0.7073], ["O", 0.9106, 0.6733, 0.9046], ["Y", 0.0466, 0.6234, 0.8768], ["Y", 0.9653, 0.7674, 0.6817], ["Y", 0.1839, 0.4901, 0.6779], ["Y", 0.8074, 0.0518, 0.801], ["O", 0.9929, 0.0032, 0.6476], ["O", 0.5532, 0.893, 0.8969], ["O", 0.6527, 0.1215, 0.6992], ["O", 0.2522, 0.2507, 0.8421], ["O", 0.398, 0.5675, 0.7006], ["O", 0.8188, 0.0378, 0.8505], ["O", 0.3965, 0.5732, 0.8506], ["O", 0.8603, 0.8852, 0.7898], ["O", 0.104, 0.443, 0.8477], ["Y", 0.8055, 0.008, 0.6765], ["Ti", 0.4628, 0.6998, 0.8842], ["O", 0.9994, 0.495, 0.9633], ["O", 0.3245, 0.6795, 0.9615], ["O", 0.4216, 0.0093, 0.8446], ["Y", 0.1674, 0.4901, 0.9324], ["O", 0.8515, 0.6788, 0.9637], ["Y", 0.0153, 0.8041, 0.7986], ["O", 0.8992, 0.4578, 0.7763], ["Ti", 0.7993, 0.444, 0.8111], ["Y", 0.3821, 0.6359, 0.7462], ["O", 0.4534, 0.3184, 0.7733], ["Y", 0.8353, 0.3359, 0.6773], ["O", 0.007, 0.4905, 0.6479], ["Y", 0.1546, 0.1439, 0.6823], ["O", 0.509, 0.3057, 0.715], ["O", 0.3436, 0.1679, 0.9628], ["O", 0.2264, 0.0198, 0.7973], ["Y", 0.3875, 0.3416, 0.9332], ["O", 0.7114, 0.6438, 0.7029], ["Y", 0.0099, 0.2509, 0.7421], ["O", 0.282, 0.0276, 0.6981], ["O", 0.7333, 0.2611, 0.8263], ["Y", 0.5646, 0.6541, 0.8104], ["O", 0.9536, 0.9538, 0.7033], ["O", 0.6155, 0.4089, 0.9216], ["Ti", 0.8444, 0.8901, 0.8649], ["O", 0.0069, 0.8881, 0.8473], ["Y", 0.3547, 0.1327, 0.7437], ["Y", 0.7974, 0.8344, 0.7412], ["Ti", 0.5775, 0.6579, 0.6804], ["O", 0.1981, 0.3467, 0.963], ["O", 0.3193, 0.176, 0.6464], ["Y", 0.0353, 0.8758, 0.9313], ["O", 0.8313, 0.6637, 0.6461], ["O", 0.5244, 0.0031, 0.9619], ["O", 0.4808, 0.0037, 0.6481], ["O", 0.1815, 0.2009, 0.7395], ["Y", 0.3563, 0.8742, 0.9294], ["O", 0.3241, 0.6771, 0.6488], ["O", 0.4828, 0.5966, 0.9113], ["O", 0.7002, 0.5359, 0.8022], ["O", 0.8188, 0.168, 0.6451], ["Y", 0.2415, 0.0417, 0.8547], ["O", 0.8333, 0.1948, 0.9632], ["Y", 0.6413, 0.4728, 0.7471], ["O", 0.1049, 0.673, 0.702], ["Y", 0.6984, 0.6406, 0.928], ["Y", 0.2495, 0.2664, 0.7923], ["O", 0.6762, 0.3369, 0.6464], ["O", 0.8535, 0.9076, 0.9057], ["O", 0.1976, 0.7337, 0.7878], ["Ti", 0.2332, 0.3965, 0.8609], ["O", 0.667, 0.7403, 0.8579], ["O", 0.226, 0.3535, 0.8999], ["O", 0.59, 0.65, 0.7589], ["Ti", 0.5989, 0.0025, 0.7313], ["Y", 0.7405, 0.0116, 0.9326], ["O", 0.2257, 0.9479, 0.9002], ["O", 0.8389, 0.456, 0.7186], ["O", 0.1295, 0.4969, 0.7418], ["O", 0.9951, 0.2625, 0.6937], ["O", 0.9615, 0.5917, 0.8296], ["Y", 0.3173, 0.8468, 0.6809], ["O", 0.5131, 0.5222, 0.649], ["O", 0.9833, 0.4455, 0.9041], ["O", 0.3254, 0.5119, 0.7904], ["Y", 0.4922, 0.1976, 0.6745], ["O", 0.6733, 0.8251, 0.9622], ["O", 0.9972, 0.0089, 0.9626], ["Y", 0.7985, 0.3723, 0.9317], ["O", 0.784, 0.0507, 0.7493], ["O", 0.1769, 0.3295, 0.6478], ["Ti", 0.9995, 0.5825, 0.7377], ["O", 0.4103, 0.8422, 0.727], ["O", 0.1507, 0.8315, 0.648], ["Y", 0.3996, 0.9313, 0.7987], ["O", 0.5179, 0.5111, 0.9648], ["O", 0.9417, 0.7174, 0.7489], ["O", 0.1795, 0.8417, 0.9622], ["O", 0.0271, 0.2529, 0.7908], ["O", 0.7108, 0.1757, 0.9065], ["O", 0.568, 0.8668, 0.8021], ["Y", 0.6459, 0.0973, 0.8634], ["O", 0.6606, 0.8173, 0.6484], ["O", 0.2761, 0.6778, 0.8969], ["O", 0.5261, 0.0748, 0.7599]]}, "structure_after_r2scan": {"lattice_angstrom": [[9.228, 5.328, 0.0], [-9.228, 5.328, 0.0], [0.0, 0.0, 44.887]], "sites_fractional": [["Si", 0.0, 0.4966, 0.6109], ["Si", 0.1613, 0.8312, 0.6111], ["Si", 0.9968, 0.998, 0.6106], ["Si", 0.1667, 0.3297, 0.611], ["Si", 0.33, 0.6663, 0.6116], ["Si", 0.3278, 0.1658, 0.61], ["Si", 0.5009, 0.5014, 0.6118], ["Si", 0.6625, 0.8264, 0.611], ["Si", 0.4949, 0.998, 0.6111], ["Si", 0.6672, 0.333, 0.6097], ["Si", 0.8314, 0.6639, 0.6102], ["Si", 0.8288, 0.1642, 0.6091], ["C", 0.1645, 0.6656, 0.5971], ["C", 0.3292, 0.9984, 0.5969], ["C", 0.1627, 0.1641, 0.5961], ["C", 0.3326, 0.5, 0.5978], ["C", 0.4978, 0.8318, 0.5977], ["C", 0.4986, 0.3333, 0.5974], ["C", 0.6651, 0.6642, 0.5963], ["C", 0.8289, 0.9959, 0.597], ["C", 0.662, 0.1641, 0.5961], ["C", 0.8341, 0.4984, 0.5966], ["C", 0.9974, 0.8324, 0.5965], ["C", 0.9996, 0.3306, 0.5967], ["Si", 0.1662, 0.6664, 0.5548], ["Si", 0.3324, 0.9996, 0.5547], ["Si", 0.1657, 0.166, 0.5543], ["Si", 0.3333, 0.5002, 0.5551], ["Si", 0.4996, 0.833, 0.555], ["Si", 0.4998, 0.3337, 0.5548], ["Si", 0.6662, 0.6662, 0.5545], ["Si", 0.8324, 0.9987, 0.5546], ["Si", 0.6653, 0.1659, 0.5543], ["Si", 0.8338, 0.4997, 0.5545], ["Si", 0.9998, 0.8334, 0.5546], ["Si", 0.0003, 0.3331, 0.5546], ["C", 0.1667, 0.5, 0.5405], ["C", 0.3333, 0.8333, 0.5405], ["C", 0.1667, 1.0, 0.5405], ["C", 0.3333, 0.3333, 0.5405], ["C", 0.5, 0.6667, 0.5405], ["C", 0.5, 0.1667, 0.5405], ["C", 0.6667, 0.5, 0.5405], ["C", 0.8333, 0.8333, 0.5405], ["C", 0.6667, 1.0, 0.5405], ["C", 0.8333, 0.3333, 0.5405], ["C", 0.0, 0.6667, 0.5405], ["C", 0.0, 0.1667, 0.5405], ["Si", 0.1667, 0.5, 0.4983], ["Si", 0.3333, 0.8333, 0.4983], ["Si", 0.1667, 1.0, 0.4983], ["Si", 0.3333, 0.3333, 0.4983], ["Si", 0.5, 0.6667, 0.4983], ["Si", 0.5, 0.1667, 0.4983], ["Si", 0.6667, 0.5, 0.4983], ["Si", 0.8333, 0.8333, 0.4983], ["Si", 0.6667, 1.0, 0.4983], ["Si", 0.8333, 0.3333, 0.4983], ["Si", 0.0, 0.6667, 0.4983], ["Si", 0.0, 0.1667, 0.4983], ["C", 0.1667, 0.6667, 0.4843], ["C", 0.3333, 0.0, 0.4843], ["C", 0.1667, 0.1667, 0.4843], ["C", 0.3333, 0.5, 0.4843], ["C", 0.5, 0.8333, 0.4843], ["C", 0.5, 0.3333, 0.4843], ["C", 0.6667, 0.6667, 0.4843], ["C", 0.8333, 0.0, 0.4843], ["C", 0.6667, 0.1667, 0.4843], ["C", 0.8333, 0.5, 0.4843], ["C", 0.0, 0.8333, 0.4843], ["C", 0.0, 0.3333, 0.4843], ["Si", 0.1667, 0.6667, 0.4422], ["Si", 0.3333, 0.0, 0.4422], ["Si", 0.1667, 0.1667, 0.4422], ["Si", 0.3333, 0.5, 0.4422], ["Si", 0.5, 0.8333, 0.4422], ["Si", 0.5, 0.3333, 0.4422], ["Si", 0.6667, 0.6667, 0.4422], ["Si", 0.8333, 0.0, 0.4422], ["Si", 0.6667, 0.1667, 0.4422], ["Si", 0.8333, 0.5, 0.4422], ["Si", 0.0, 0.8333, 0.4422], ["Si", 0.0, 0.3333, 0.4422], ["C", 1.0, 0.5, 0.4283], ["C", 0.1667, 0.8333, 0.4283], ["C", 0.0, 0.0, 0.4283], ["C", 0.1667, 0.3333, 0.4283], ["C", 0.3333, 0.6667, 0.4283], ["C", 0.3333, 0.1667, 0.4283], ["C", 0.5, 0.5, 0.4283], ["C", 0.6667, 0.8333, 0.4283], ["C", 0.5, 1.0, 0.4283], ["C", 0.6667, 0.3333, 0.4283], ["C", 0.8333, 0.6667, 0.4283], ["C", 0.8333, 0.1667, 0.4283], ["Si", 1.0, 0.5, 0.3861], ["Si", 0.1667, 0.8333, 0.3861], ["Si", 0.0, 0.0, 0.3861], ["Si", 0.1667, 0.3333, 0.3861], ["Si", 0.3333, 0.6667, 0.3861], ["Si", 0.3333, 0.1667, 0.3861], ["Si", 0.5, 0.5, 0.3861], ["Si", 0.6667, 0.8333, 0.3861], ["Si", 0.5, 1.0, 0.3861], ["Si", 0.6667, 0.3333, 0.3861], ["Si", 0.8333, 0.6667, 0.3861], ["Si", 0.8333, 0.1667, 0.3861], ["C", 0.1667, 0.6667, 0.3721], ["C", 0.3333, 0.0, 0.3721], ["C", 0.1667, 0.1667, 0.3721], ["C", 0.3333, 0.5, 0.3721], ["C", 0.5, 0.8333, 0.3721], ["C", 0.5, 0.3333, 0.3721], ["C", 0.6667, 0.6667, 0.3721], ["C", 0.8333, 0.0, 0.3721], ["C", 0.6667, 0.1667, 0.3721], ["C", 0.8333, 0.5, 0.3721], ["C", 0.0, 0.8333, 0.3721], ["C", 0.0, 0.3333, 0.3721], ["H", 0.1667, 0.6667, 0.3483], ["H", 0.3333, 0.0, 0.3483], ["H", 0.1667, 0.1667, 0.3483], ["H", 0.3333, 0.5, 0.3483], ["H", 0.5, 0.8333, 0.3483], ["H", 0.5, 0.3333, 0.3483], ["H", 0.6667, 0.6667, 0.3483], ["H", 0.8333, 0.0, 0.3483], ["H", 0.6667, 0.1667, 0.3483], ["H", 0.8333, 0.5, 0.3483], ["H", 0.0, 0.8333, 0.3483], ["H", 0.0, 0.3333, 0.3483], ["Si", 0.0028, 0.4993, 0.9993], ["Si", 0.1692, 0.8341, 0.9995], ["Si", 0.9995, 0.0038, 0.9982], ["Si", 0.175, 0.3349, 0.9992], ["Si", 0.3337, 0.6698, 0.9981], ["Si", 0.3332, 0.1623, 0.9993], ["Si", 0.5056, 0.5054, 0.0005], ["Si", 0.6672, 0.8311, 0.9986], ["Si", 0.5043, 0.0, 0.9988], ["Si", 0.6658, 0.3346, 0.0087], ["Si", 0.8376, 0.6728, 0.9996], ["Si", 0.8388, 0.1729, 0.9991], ["C", 0.1665, 0.6668, 0.0136], ["C", 0.3373, 0.9994, 0.0135], ["C", 0.1687, 0.1665, 0.0134], ["C", 0.3375, 0.5044, 0.0134], ["C", 0.5017, 0.8334, 0.0131], ["C", 0.4983, 0.3332, 0.0145], ["C", 0.6712, 0.6692, 0.0144], ["C", 0.8326, 0.0023, 0.0129], ["C", 0.6691, 0.1683, 0.0139], ["C", 0.8356, 0.5022, 0.0134], ["C", 0.0037, 0.8375, 0.0134], ["C", 0.0057, 0.335, 0.0135], ["Si", 0.167, 0.6665, 0.0556], ["Si", 0.3334, 0.9991, 0.0556], ["Si", 0.1664, 0.166, 0.0555], ["Si", 0.334, 0.5016, 0.0555], ["Si", 0.4996, 0.8326, 0.0553], ["Si", 0.4986, 0.3329, 0.057], ["Si", 0.6675, 0.668, 0.056], ["Si", 0.8334, 0.0004, 0.0553], ["Si", 0.6667, 0.1657, 0.0568], ["Si", 0.8343, 0.5011, 0.0568], ["Si", 0.0007, 0.8348, 0.0555], ["Si", 0.0019, 0.3333, 0.0556], ["C", 0.1667, 0.5, 0.07], ["C", 0.3333, 0.8333, 0.07], ["C", 0.1667, 1.0, 0.07], ["C", 0.3333, 0.3333, 0.07], ["C", 0.5, 0.6667, 0.07], ["C", 0.5, 0.1667, 0.07], ["C", 0.6667, 0.5, 0.07], ["C", 0.8333, 0.8333, 0.07], ["C", 0.6667, 1.0, 0.07], ["C", 0.8333, 0.3333, 0.07], ["C", 0.0, 0.6667, 0.07], ["C", 0.0, 0.1667, 0.07], ["Si", 0.1667, 0.5, 0.1122], ["Si", 0.3333, 0.8333, 0.1122], ["Si", 0.1667, 1.0, 0.1122], ["Si", 0.3333, 0.3333, 0.1122], ["Si", 0.5, 0.6667, 0.1122], ["Si", 0.5, 0.1667, 0.1122], ["Si", 0.6667, 0.5, 0.1122], ["Si", 0.8333, 0.8333, 0.1122], ["Si", 0.6667, 1.0, 0.1122], ["Si", 0.8333, 0.3333, 0.1122], ["Si", 0.0, 0.6667, 0.1122], ["Si", 0.0, 0.1667, 0.1122], ["C", 0.1667, 0.6667, 0.1262], ["C", 0.3333, 0.0, 0.1262], ["C", 0.1667, 0.1667, 0.1262], ["C", 0.3333, 0.5, 0.1262], ["C", 0.5, 0.8333, 0.1262], ["C", 0.5, 0.3333, 0.1262], ["C", 0.6667, 0.6667, 0.1262], ["C", 0.8333, 0.0, 0.1262], ["C", 0.6667, 0.1667, 0.1262], ["C", 0.8333, 0.5, 0.1262], ["C", 0.0, 0.8333, 0.1262], ["C", 0.0, 0.3333, 0.1262], ["Si", 0.1667, 0.6667, 0.1683], ["Si", 0.3333, 0.0, 0.1683], ["Si", 0.1667, 0.1667, 0.1683], ["Si", 0.3333, 0.5, 0.1683], ["Si", 0.5, 0.8333, 0.1683], ["Si", 0.5, 0.3333, 0.1683], ["Si", 0.6667, 0.6667, 0.1683], ["Si", 0.8333, 0.0, 0.1683], ["Si", 0.6667, 0.1667, 0.1683], ["Si", 0.8333, 0.5, 0.1683], ["Si", 0.0, 0.8333, 0.1683], ["Si", 0.0, 0.3333, 0.1683], ["C", 1.0, 0.5, 0.1822], ["C", 0.1667, 0.8333, 0.1822], ["C", 0.0, 0.0, 0.1822], ["C", 0.1667, 0.3333, 0.1822], ["C", 0.3333, 0.6667, 0.1822], ["C", 0.3333, 0.1667, 0.1822], ["C", 0.5, 0.5, 0.1822], ["C", 0.6667, 0.8333, 0.1822], ["C", 0.5, 1.0, 0.1822], ["C", 0.6667, 0.3333, 0.1822], ["C", 0.8333, 0.6667, 0.1822], ["C", 0.8333, 0.1667, 0.1822], ["Si", 1.0, 0.5, 0.2244], ["Si", 0.1667, 0.8333, 0.2244], ["Si", 0.0, 0.0, 0.2244], ["Si", 0.1667, 0.3333, 0.2244], ["Si", 0.3333, 0.6667, 0.2244], ["Si", 0.3333, 0.1667, 0.2244], ["Si", 0.5, 0.5, 0.2244], ["Si", 0.6667, 0.8333, 0.2244], ["Si", 0.5, 1.0, 0.2244], ["Si", 0.6667, 0.3333, 0.2244], ["Si", 0.8333, 0.6667, 0.2244], ["Si", 0.8333, 0.1667, 0.2244], ["C", 0.1667, 0.6667, 0.2384], ["C", 0.3333, 0.0, 0.2384], ["C", 0.1667, 0.1667, 0.2384], ["C", 0.3333, 0.5, 0.2384], ["C", 0.5, 0.8333, 0.2384], ["C", 0.5, 0.3333, 0.2384], ["C", 0.6667, 0.6667, 0.2384], ["C", 0.8333, 0.0, 0.2384], ["C", 0.6667, 0.1667, 0.2384], ["C", 0.8333, 0.5, 0.2384], ["C", 0.0, 0.8333, 0.2384], ["C", 0.0, 0.3333, 0.2384], ["H", 0.1667, 0.6667, 0.2623], ["H", 0.3333, 0.0, 0.2623], ["H", 0.1667, 0.1667, 0.2623], ["H", 0.3333, 0.5, 0.2623], ["H", 0.5, 0.8333, 0.2623], ["H", 0.5, 0.3333, 0.2623], ["H", 0.6667, 0.6667, 0.2623], ["H", 0.8333, 0.0, 0.2623], ["H", 0.6667, 0.1667, 0.2623], ["H", 0.8333, 0.5, 0.2623], ["H", 0.0, 0.8333, 0.2623], ["H", 0.0, 0.3333, 0.2623], ["Y", 0.1192, 0.4936, 0.8011], ["O", 0.6422, 0.8396, 0.7076], ["O", 0.9114, 0.6659, 0.9045], ["Y", 0.0327, 0.6046, 0.8762], ["Y", 0.97, 0.7633, 0.6805], ["Y", 0.183, 0.4841, 0.6779], ["Y", 0.8105, 0.0407, 0.801], ["O", 0.9927, 0.9991, 0.6476], ["O", 0.5515, 0.8787, 0.8967], ["O", 0.6514, 0.1096, 0.6992], ["O", 0.2646, 0.2448, 0.8422], ["O", 0.3994, 0.5581, 0.7002], ["O", 0.816, 0.0087, 0.8501], ["O", 0.4081, 0.5771, 0.8525], ["O", 0.8638, 0.8721, 0.7895], ["O", 0.1128, 0.4307, 0.8478], ["Y", 0.805, 0.0009, 0.6763], ["Ti", 0.4381, 0.6875, 0.8871], ["O", 0.9926, 0.4886, 0.9632], ["O", 0.3203, 0.6763, 0.9616], ["O", 0.4236, 0.9977, 0.8454], ["Y", 0.1598, 0.4833, 0.9333], ["O", 0.848, 0.6776, 0.9635], ["Y", 0.0226, 0.7946, 0.7985], ["O", 0.9095, 0.4381, 0.7754], ["Ti", 0.7994, 0.4177, 0.8086], ["Y", 0.3868, 0.6254, 0.7457], ["O", 0.4493, 0.3065, 0.7717], ["Y", 0.8341, 0.3287, 0.6767], ["O", 0.0051, 0.4847, 0.6477], ["Y", 0.1546, 0.1395, 0.6822], ["O", 0.5055, 0.2912, 0.7143], ["O", 0.342, 0.164, 0.9635], ["O", 0.2308, 0.0113, 0.7936], ["Y", 0.3828, 0.3336, 0.9337], ["O", 0.7121, 0.6347, 0.7027], ["Y", 0.0092, 0.2437, 0.7421], ["O", 0.2778, 0.0148, 0.6976], ["O", 0.7354, 0.2296, 0.8231], ["Y", 0.5729, 0.6432, 0.8096], ["O", 0.9533, 0.9452, 0.7031], ["O", 0.6115, 0.3978, 0.921], ["Ti", 0.8531, 0.8664, 0.864], ["O", 0.0251, 0.8762, 0.8476], ["Y", 0.3493, 0.1165, 0.7432], ["Y", 0.8007, 0.824, 0.7409], ["Ti", 0.579, 0.6503, 0.6799], ["O", 0.1954, 0.3425, 0.9629], ["O", 0.3192, 0.1722, 0.6464], ["Y", 0.0303, 0.8673, 0.9321], ["O", 0.8302, 0.6608, 0.646], ["O", 0.522, 0.0041, 0.9626], ["O", 0.4796, 0.9958, 0.6477], ["O", 0.1805, 0.1935, 0.738], ["Y", 0.3542, 0.8765, 0.9315], ["O", 0.3227, 0.6697, 0.6487], ["O", 0.4729, 0.5887, 0.9131], ["O", 0.7005, 0.5066, 0.7983], ["O", 0.8175, 0.1615, 0.6452], ["Y", 0.2516, 0.0374, 0.8571], ["O", 0.8306, 0.1862, 0.9629], ["Y", 0.6375, 0.4586, 0.7458], ["O", 0.1027, 0.6581, 0.7008], ["Y", 0.6929, 0.63, 0.9277], ["Y", 0.2503, 0.253, 0.7921], ["O", 0.6738, 0.3303, 0.6465], ["O", 0.8444, 0.8838, 0.9054], ["O", 0.2021, 0.7263, 0.792], ["Ti", 0.2456, 0.391, 0.8608], ["O", 0.7019, 0.7068, 0.8526], ["O", 0.224, 0.348, 0.8997], ["O", 0.5936, 0.6396, 0.7588], ["Ti", 0.5998, 0.9909, 0.7312], ["Y", 0.7493, 0.0018, 0.9325], ["O", 0.2326, 0.9617, 0.903], ["O", 0.8368, 0.4422, 0.719], ["O", 0.1365, 0.4911, 0.7415], ["O", 0.9942, 0.2545, 0.6937], ["O", 0.9535, 0.5629, 0.8291], ["Y", 0.3187, 0.8381, 0.6804], ["O", 0.5137, 0.5172, 0.6485], ["O", 0.9749, 0.4298, 0.904], ["O", 0.33, 0.5014, 0.791], ["Y", 0.4894, 0.1862, 0.6739], ["O", 0.6667, 0.8197, 0.9623], ["O", 0.9891, 0.004, 0.9621], ["Y", 0.79, 0.3536, 0.9317], ["O", 0.7848, 0.0391, 0.7495], ["O", 0.1764, 0.3259, 0.6476], ["Ti", 0.0005, 0.5701, 0.7368], ["O", 0.4083, 0.8296, 0.7269], ["O", 0.1525, 0.8268, 0.6477], ["Y", 0.4056, 0.9255, 0.7989], ["O", 0.519, 0.5022, 0.9649], ["O", 0.9493, 0.7063, 0.7492], ["O", 0.1768, 0.8389, 0.9628], ["O", 0.0308, 0.2401, 0.7907], ["O", 0.7102, 0.1593, 0.9056], ["O", 0.5706, 0.855, 0.8028], ["Y", 0.649, 0.0759, 0.8627], ["O", 0.6593, 0.8133, 0.6483], ["O", 0.261, 0.6735, 0.8984], ["O", 0.5255, 0.0635, 0.7592]]}, "definitions": "The barrier for holes is the channel's valence edge less the insulator's, and that for electrons is the insulator's conduction edge less the channel's. By our own rule, the glass's valence edge passes over one filled level for every 20 anions, which in oxides usually puts it 0.2 to 0.7 eV under the highest, and with nitrogen can put it further. Its conduction edge passes over up to as many empty levels that are spread over fewer than ten atoms.", "run_times": ["r²SCAN and HSE06 on the channel's crystal (8 atoms): 8 s on 16 vCPUs (Intel Xeon).", "melt, quench and vibrations of the glass with PET-MAD, 6 runs (104 atoms): 2,164 to 2,673 s each on 4 vCPUs (AMD EPYC).", "r²SCAN relaxation of the glass in the DFT code, 6 runs (104 atoms): 203 to 1,506 s each on 16 vCPUs (AMD EPYC, Intel Xeon).", "levels of the glass in the DFT code, once with HSE06 and twice with dielectric-dependent PBE0, 6 runs (104 atoms): 273 to 730 s each on 16 vCPUs (AMD EPYC, Intel Xeon).", "melt and quench of the insulator on the channel with PET-MAD, 10 runs (271 atoms): 1,185 to 1,852 s each on 16 vCPUs (AMD EPYC).", "r²SCAN relaxation of the stack in the DFT code, 10 runs (367 atoms): 269 to 738 s each on 16 vCPUs (Intel Xeon)."]}